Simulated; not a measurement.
{"series": "Br on Si's site in different crystals", "what_changes": "the host, in order of its band gap", "about": "These values are gathered from the members' own records, and the series may have further members that aren't given here. A pair of members is compared in the methods that have both. The methods disagree on it if two put it in opposite orders, each by more than any stated margin, and it's otherwise too close to tell if one is within that margin. Signs are counted likewise. A percentage is null where the mean size is within the margin. Agreement between methods doesn't show that they're right.", "quantities": [{"quantity": "formation energy from the elements at 0 K, with the Fermi level in mid-gap, in eV", "methods_and_checks": ["The guest comes from its element at 0 K, and any atom that it replaces returns to its own, so no compound limits their chemical potentials. The Fermi level is in the middle of HSE06's gap, and each method has its own lowest charge there. The elements have r²SCAN's structures and magnetic orders in each method, but for weak moments and moves worth under 0.05 eV, and any change that r²SCAN found in a larger supercell is added in each. Unless it's noted otherwise, the r²SCAN and rev-vdW-DF2 values are VASP's, shifted by our DFT code's difference from it on single points in r²SCAN. The HSE06 value comes from the same code and supercells as its levels, with no dispersion forces. The rev-vdW-DF2 value comes from single points in VASP on r²SCAN's structures and spins, at each charge within 0.5 eV of the lowest in r²SCAN. HSE06's and rev-vdW-DF2's formation energies haven't been checked against measurements."], "members": [{"member": "MoSi2 (P6_222)", "note": "The charge in mid-gap is +1 in r²SCAN, −1 in rev-vdW-DF2.", "r²SCAN": 5.93, "rev-vdW-DF2": 5.3}, {"member": "RuSi (P2_13)", "r²SCAN": 5.3, "HSE06": 5.73, "rev-vdW-DF2": 4.89}, {"member": "Si (Fd-3m)", "r²SCAN": 2.94, "HSE06": 3.09, "rev-vdW-DF2": 2.64}], "agreement": {"margin": 0.1, "all methods": {"on_each_member's_sign": {"agree": 3, "disagree": 0}, "on_each_pair's_order": {"agree": 3, "disagree": 0}}, "rev-vdW-DF2 against r²SCAN": {"on_each_member's_sign": {"agree": 3, "disagree": 0}, "on_each_pair's_order": {"agree": 3, "disagree": 0}, "mean_difference": -0.447, "mean_absolute_difference_as_percent_of_the_mean_size": 9.5, "mean_absolute_difference_in_changes_between_members_as_percent_of_their_mean_size": 11.0}, "HSE06 against r²SCAN": {"on_each_member's_sign": {"agree": 2, "disagree": 0}, "on_each_pair's_order": {"agree": 1, "disagree": 0}, "mean_difference": 0.29, "mean_absolute_difference_as_percent_of_the_mean_size": 7.0, "mean_absolute_difference_in_changes_between_members_as_percent_of_their_mean_size": 11.9}}}, {"quantity": "the donor level, at which it stops being positive, in eV below the conduction-band bottom", "methods_and_checks": ["Each member is one guest atom in a supercell at one k-point, corrected for the cell's size, and usually by a larger cell in r²SCAN, which in narrow gaps has four. With VASP its structures were searched for in PBEsol and relaxed in r²SCAN, with rVV10 where that is named. The hybrids HSE06 and DD-RSH-CAM, in our DFT code, start mainly from those and from each other's, and r²SCAN's levels are set against HSE06's band edges, so the three aren't independent. Spin–orbit coupling is left out. Where an element has several sites, members may be on different ones. A value that isn't settled is left out, and the members' own records have further doubts. On 104 measured levels r²SCAN was 14% of the gap off on average, which passed our mark. It missed on 3d metals on a site and in Ge. On 105 measured levels HSE06 was 13% of the gap off on average, which passed our mark. It missed on 3d metals on a site, on interstitials and in Ge. On 98 measured levels DD-RSH-CAM was 16% of the gap off on average, which passed our mark. It missed on 3d metals on a site, on interstitials, in Ge, on single acceptors, on interstitial hydrogen and on 3d metals. The tests of the method as it's run here weren't blind: the calculation, and our rules for which values count, were refined after results on those cases had been seen, though nothing was fitted to them. In earlier blind tests against measurement, all three passed our mark on hydrogen and missed it on single donors, and r²SCAN passed it on 3d metals and missed it on single acceptors. A level in the gap is never negative, so the tally of signs says nothing here."], "members": [{"member": "RuSi (P2_13)", "note": "It is probably shallower than is given in r²SCAN. A spread carrier makes it less sure in HSE06 and DD-RSH-CAM.", "r²SCAN": 0.09, "HSE06": 0.32, "DD-RSH-CAM": 0.21}, {"member": "Si (Fd-3m)", "r²SCAN": 0.23, "HSE06": 0.22, "DD-RSH-CAM": 0.19}], "agreement": {"margin": 0.05, "all methods": {"on_each_member's_sign": {"agree": 2, "disagree": 0}, "on_each_pair's_order": {"agree": 0, "disagree": 1}}, "HSE06 against r²SCAN": {"on_each_member's_sign": {"agree": 2, "disagree": 0}, "on_each_pair's_order": {"agree": 0, "disagree": 1}, "mean_difference": 0.11, "mean_absolute_difference_as_percent_of_the_mean_size": 75.0, "mean_absolute_difference_in_changes_between_members_as_percent_of_their_mean_size": 171.4}, "DD-RSH-CAM against r²SCAN": {"on_each_member's_sign": {"agree": 2, "disagree": 0}, "on_each_pair's_order": {"agree": 0, "disagree": 0, "too_close_to_tell": 1}, "mean_difference": 0.04, "mean_absolute_difference_as_percent_of_the_mean_size": 50.0, "mean_absolute_difference_in_changes_between_members_as_percent_of_their_mean_size": 114.3}}}]}